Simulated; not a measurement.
{"formula": "RbAuNpSe3", "space_group": "Cmcm", "property": "band gap", "method": {"name": "HSE06, without phonons or spin–orbit coupling", "program": "dft", "known_error": "We have no test on such magnets, and in our tests on four magnetic dioxides of actinides HSE06 missed the measured gap by 0.3 eV on average."}, "notes": ["Whether the gap is direct is judged in the zone of the magnetic cell, which is twice as large as the crystal's primitive cell and folds its bands.", "Spin–orbit coupling, which is left out, splits a partly filled f shell, and may change this gap markedly.", "The remaining notes are on the crystal's structure and ground state.", "A partly filled 5f shell has several states in r²SCAN, and a calculation can end in one that is up to 0.1 eV per atom above the lowest, with another gap and another ranking of the magnetic orders.", "The ground state's moments on neptunium are the spins alone, without the orbital moments that spin–orbit coupling brings. The real moments on neptunium, and their order, may be quite different, or they may vanish.", "r²SCAN puts the filled 5f levels of neptunium too high and the empty ones too low, so the real gap may be much wider than r²SCAN's.", "r²SCAN+rVV10 can choose the wrong magnetic order, or give one to a crystal that really has none."], "caution": "The crystal's structure or ground state is in some doubt; see the notes after the results.", "structure": {"cell": {"a": 4.186, "b": 14.936, "c": 10.687}, "sites": [["Rb", "4c", 0, 0.2515, 0.25], ["Au", "4c", 0, 0.5438, 0.25], ["Np", "4a", 0, 0, 0], ["Se", "4c", 0, 0.9335, 0.25], ["Se", "8f", 0, 0.3722, 0.5421]], "relaxed_in": "r²SCAN+rVV10", "starting_structure": "a calculated one from the Open Quantum Materials Database"}, "values": {"band_gap_eV": 1.42, "gap_type": "indirect", "least_direct_gap_eV": 1.57, "band_gap_with_spin_orbit_eV": null}, "ground_state": {"method": "r²SCAN+rVV10", "program": "dft", "energy_above_hull_meV_per_atom": 0, "band_gap_eV": 0.75, "band_gap_with_spin_orbit_eV": 0.66, "magnetic_order": "antiferromagnetic"}, "notes_on_the_results": {"notes": ["HSE06 with spin–orbit coupling isn't set up here for magnets. The change that the coupling makes in r²SCAN+rVV10 would leave a gap of 1.34 eV, but what it does to this partly filled shell there needn't hold in HSE06.", "The remaining notes are on the crystal's structure and ground state.", "The ground state's band edges weren't searched for again with spin–orbit coupling, so its gap with that may be too wide."]}, "run_times": {"this_property": ["HSE06 single point with band energies, with its SCF unconverged, 2 runs (24 atoms, 12 k-points, bands at 6 k-points, spin-polarised): 6.7 to 9.3 min each on 32 vCPUs (Intel Xeon).", "PBEsol+U single point, 2 runs (24 atoms, 6 k-points, spin-polarised): 53 s to 11 min each on 4 vCPUs (Intel Xeon).", "PBEsol+U search for the lowest filling of the orbitals (24 atoms, 6 k-points, spin-polarised, light settings): 2.1 min on 4 vCPUs (Intel Xeon).", "HSE06 single point with band energies (24 atoms, 12 k-points, bands at 6 k-points, spin-polarised): 69 min on 32 vCPUs (Intel Xeon).", "Together these used 46 vCPU-hours."]}}